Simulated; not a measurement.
{"material": "Hf0.5Zr0.5O2 with Gd on 12.5% of the cation sites and compensating vacancies on 3.12% of the O sites, as a (111) film at 0% biaxial strain", "wanted": "its permittivity, stiffness and piezoelectric constants", "series": ["Hf0.5Zr0.5O2 with 2n Gd on cation sites and n anion vacancies, in a cell of 32 formula units, as a (111) film at 0% strain: the number n changes", "Hf0.5Zr0.5O2 with 4 X on cation sites and 2 anion vacancies, in a cell of 32 formula units, as a (111) film at 0% strain: the element X changes", "Fluorite oxides with 4 Gd on cation sites and 2 anion vacancies, in a cell of 32 formula units, as a (111) film at 0% strain: the host changes", "Hf0.5Zr0.5O2 with 4 Gd on cation sites and 2 anion vacancies, in a cell of 32 formula units, as a (111) film: the strain changes"], "method": "Plane-wave PAW DFT in our DFT code, at 0 K, in a neutral periodic cell of 32 formula units, Hf14Zr14Gd4O62, with a smooth cutoff centred at 570 eV (510 in HSE06). Structures were searched with the learned potential PET-MAD, and relaxed on the forces of r²SCAN+rVV10. The cations are in one fixed quasi-random arrangement. Vacancies and guest anions are on the lowest sites that a search of each stress-free phase found. The search for the tetragonal phase leans against forms in which Hf and Zr lose their eighth bond, so such a form can lie lower. The film is a bulk cell with no surfaces, whose plane is held at this strain from the same composition's stress-free polar phase (positive is tensile). It can stretch and shear out of that plane. The other phases are clamped to that plane, each in the lowest of the orientations that fit it best. One that wasn't found may last in an orientation that fits less well. The 4f shell of Gd is held in the core. Values in r²SCAN, PBEsol and LDA are each relaxed again in that functional, on its own lattice. Gaps are between the last filled and the first empty level on four k-points that include Γ, after a search for lower electronic states, and HSE06's are on the r²SCAN+rVV10 structures. Optical permittivities and Born charges are by perturbation theory, on k-points that our DFT code refines. The ions' harmonic response, the stiffness and the Berry phases are by finite differences on the k-point (¼, ¼, ¼).", "definitions": "Permittivities are relative and at fixed strain, stiffnesses are at fixed field, and piezoelectric constants are the proper ones. All are those of one domain, with no part from moving walls, hopping defects or a change of phase. Axes 1, 2 and 3 are x, y and z, which lie along or near each cell's a, b and c. In the polar phase a is the long axis, and c points along the polarisation as counted from the fluorite structure. The tetragonal phase has a cell like the fluorite's, and its fourfold axis is that of its largest shift, which is usually a. d33f is along the normal of the film, with the plane across it clamped. A mean is a third of the trace. Stiffnesses are the slopes of the stress in the strained state, and C13 is that of σ3. The effective polar frequency is that at which one vibration with all the Born charges' strength would give the ions' part of the permittivity. The shifts are means along axis 3, for a field or a strain along it, and linearity is tested only there. Coordinations are Hoppe's effective ones.", "known_errors": ["Mean errors of r²SCAN+rVV10 against measurements at room temperature, with marks that were set beforehand: monoclinic and polar fluorites' static permittivity, 17% on 4 values (mark 25%); bulk yttria-stabilised zirconia's static permittivity, 21% on 4 values (mark 20%) and 44% on 1 change with doping, which misses; doped tetragonal and cubic films' static permittivity, 41% on 6 values (mark 25%), which misses; yttria-stabilised zirconia's optical permittivity, 9% on 1 value (mark 10%).", "For HfO2 and its alloys alone, the sizes were off by these amounts: static permittivity −31 to +145% (8 values).", "For ZrO2 and its alloys alone, the sizes were off by these amounts: static permittivity −11 to +27% (6 values); optical permittivity +9% (1 value).", "Laboratories differ by up to about half on these permittivities. Stiffnesses, piezoelectric constants, strained films and uncompensated vacancies weren't checked against measurements.", "Against denser k-meshes, in one or two doped cells, the semilocal permittivities, stiffnesses and e33 moved by 0.2% at most, and the shears' e by under 2%, but the one k-point splits tetragonal HfO2's two equal principal values by up to 6%.", "In 16 polar cells VASP, along our DFT code's patterns of shifts, differed on average by 2.9% in the ions' part of ε33, 3.7% in e33 and 0.6% in C33.", "In 3 doped hafnias, the standard deviation between two or three quasi-random arrangements was 0 to 2% in the monoclinic phase's mean static permittivity, 1 to 5% in the polar one's, 18 to 39% in the tetragonal one's and 7 to 43% in e33.", "In 5 doped zirconias, the standard deviation between two or three quasi-random arrangements was 0 to 1% in the monoclinic phase's mean static permittivity, 1 to 10% in the polar one's, 2 to 7% in the tetragonal one's and 3 to 32% in e33."], "doubts": ["Some of these results are doubtful; see the notes after them."], "phases": {"polar orthorhombic (Pca2₁)": {"mean_static_permittivity": {"r²SCAN+rVV10": 24.3, "r²SCAN": 24.9, "PBEsol": 25.9, "LDA": 24.7}, "static_permittivity_normal_to_the_film": {"r²SCAN+rVV10": 23.9, "r²SCAN": 24.4, "PBEsol": 25.4, "LDA": 25.2}, "static_permittivity_11_22_33": {"r²SCAN+rVV10": [20.7, 24.5, 27.6], "r²SCAN": [21.1, 25.4, 28.3], "PBEsol": [22.0, 26.5, 29.3], "LDA": [21.1, 25.2, 27.9]}, "mean_optical_permittivity": {"r²SCAN+rVV10": 4.76, "r²SCAN": 4.73, "PBEsol": 5.17, "LDA": 5.17}, "e33_C_per_m2": {"r²SCAN+rVV10": -0.75, "r²SCAN": -0.58, "PBEsol": -0.63, "LDA": -0.83}, "e31_C_per_m2": {"r²SCAN+rVV10": -0.16, "r²SCAN": -0.39, "PBEsol": -0.01, "LDA": 0.2}, "e32_C_per_m2": {"r²SCAN+rVV10": -1.1, "r²SCAN": -1.05, "PBEsol": -0.98, "LDA": -1.01}, "e15_C_per_m2": {"r²SCAN+rVV10": 0.22, "r²SCAN": 0.15, "PBEsol": 0.23, "LDA": 0.27}, "e24_C_per_m2": {"r²SCAN+rVV10": 0.73, "r²SCAN": 0.71, "PBEsol": 0.77, "LDA": 0.89}, "d33f_pm_per_V": {"r²SCAN+rVV10": -0.34, "r²SCAN": -0.7, "PBEsol": -0.07, "LDA": 1.48}, "C11_C22_C33_GPa": {"r²SCAN+rVV10": [330, 375, 378], "r²SCAN": [314, 371, 375], "PBEsol": [315, 362, 365], "LDA": [350, 387, 388]}, "C23_C13_C12_GPa": {"r²SCAN+rVV10": [131, 115, 143], "r²SCAN": [129, 106, 133], "PBEsol": [129, 112, 137], "LDA": [141, 131, 156]}, "C44_C55_C66_GPa": {"r²SCAN+rVV10": [74, 62, 98], "r²SCAN": [73, 57, 96], "PBEsol": [69, 57, 93], "LDA": [70, 67, 97]}, "gap_eV": {"r²SCAN+rVV10": 4.14, "r²SCAN": 4.18, "PBEsol": 3.72, "LDA": 3.71, "HSE06": 5.27}, "lattice_constants_A": {"r²SCAN+rVV10": [5.261, 5.095, 5.145], "r²SCAN": [5.278, 5.107, 5.158], "PBEsol": [5.251, 5.088, 5.136], "LDA": [5.201, 5.05, 5.096]}, "what_explains_them_in_r²SCAN+rVV10": {"angles_deg": [89.8, 90.0, 90.0], "volume_per_cation_site_A3": 34.48, "density_g_per_cm3": 8.123, "by_element": {"Gd": {"coordination": 6.8, "bond_A": 2.321, "bader_charge_e": 2.21, "mean_born_charge_e": 4.01, "shift_against_O_pm_per_MV_per_cm": 1.17, "shift_against_O_pm_per_percent_of_strain": -1.26}, "Hf": {"coordination": 6.5, "bond_A": 2.123, "bader_charge_e": 2.72, "mean_born_charge_e": 5.17, "shift_against_O_pm_per_MV_per_cm": 1.02, "shift_against_O_pm_per_percent_of_strain": -0.65}, "Zr": {"coordination": 6.6, "bond_A": 2.145, "bader_charge_e": 2.68, "mean_born_charge_e": 5.28, "shift_against_O_pm_per_MV_per_cm": 1.0, "shift_against_O_pm_per_percent_of_strain": -0.58}, "O": {"coordination": 3.3, "bond_A": 2.147, "bader_charge_e": -1.36, "mean_born_charge_e": -2.62}}, "mean_stress_in_the_plane_GPa": 0.6, "anions'_mean_polar_shift_A": 0.237, "vacancies'_and_guest_anions'_sites": [{"what": "anion vacancy", "bonded_sites": ["Gd", "Hf", "Zr"], "nearest_dopant_A": 2.0, "nearest_vacancy_A": 5.8}, {"what": "anion vacancy", "bonded_sites": ["Hf", "Hf", "Zr"], "nearest_dopant_A": 3.5, "nearest_vacancy_A": 5.8}], "effective_polar_frequency_per_cm": 285, "ions'_part_of_the_permittivity_33": {"linear": 22.9, "between fields of ±1 MV/cm": 23.0}, "with_the_ions_clamped": {"e33_C_per_m2": 0.5, "C33_GPa": 417}, "ions'_part_of_e33_C_per_m2": {"linear": -1.25, "between strains of ±0.5%": -1.26}}}, "tetragonal (P4₂/nmc)": {"orientation": "It has its fourfold axis at about 55° to the film's normal.", "mean_static_permittivity": {"r²SCAN+rVV10": 30.8, "r²SCAN": 31.0, "PBEsol": 33.0, "LDA": 30.1}, "static_permittivity_normal_to_the_film": {"r²SCAN+rVV10": 27.0, "r²SCAN": 27.9, "PBEsol": 28.6, "LDA": 26.5}, "static_permittivity's_principal_values": {"r²SCAN+rVV10": [26.1, 30.6, 35.6], "r²SCAN": [27.1, 31.3, 34.7], "PBEsol": [27.9, 33.4, 37.8], "LDA": [26.0, 30.4, 33.8]}, "mean_optical_permittivity": {"r²SCAN+rVV10": 4.82, "r²SCAN": 4.8, "PBEsol": 5.25, "LDA": 5.25}, "gap_eV": {"r²SCAN+rVV10": 4.42, "r²SCAN": 4.42, "PBEsol": 3.93, "LDA": 3.94, "HSE06": 5.58}, "lattice_constants_A": {"r²SCAN+rVV10": [5.161, 5.144, 5.133], "r²SCAN": [5.177, 5.161, 5.141], "PBEsol": [5.15, 5.133, 5.125], "LDA": [5.105, 5.088, 5.085]}, "share_of_Hf_and_Zr_with_eight_bonds_of_those_that_vacancies_allow": {"r²SCAN+rVV10": 0.52, "r²SCAN": 0.48, "PBEsol": 0.52, "LDA": 0.62}, "note": "In r²SCAN+rVV10 it's nearer to the cubic phase than to the tetragonal one.", "what_explains_them_in_r²SCAN+rVV10": {"angles_deg": [89.4, 91.2, 90.6], "volume_per_cation_site_A3": 34.06, "density_g_per_cm3": 8.224, "by_element": {"Gd": {"coordination": 7.5, "bond_A": 2.355, "bader_charge_e": 2.22, "mean_born_charge_e": 4.05, "shift_against_O_pm_per_MV_per_cm": 0.71}, "Hf": {"coordination": 6.6, "bond_A": 2.134, "bader_charge_e": 2.73, "mean_born_charge_e": 5.24, "shift_against_O_pm_per_MV_per_cm": 1.16}, "Zr": {"coordination": 6.9, "bond_A": 2.168, "bader_charge_e": 2.69, "mean_born_charge_e": 5.34, "shift_against_O_pm_per_MV_per_cm": 1.29}, "O": {"coordination": 3.5, "bond_A": 2.169, "bader_charge_e": -1.37, "mean_born_charge_e": -2.65}}, "mean_stress_in_the_plane_GPa": 1.9, "anions'_mean_tetragonal_shift_along_a_b_c_A": [0.1, 0.11, 0.1], "vacancies'_and_guest_anions'_sites": [{"what": "anion vacancy", "bonded_sites": ["Gd", "Hf", "Hf", "Zr"], "nearest_dopant_A": 2.2, "nearest_vacancy_A": 5.7}, {"what": "anion vacancy", "bonded_sites": ["Hf", "Hf", "Zr", "Zr"], "nearest_dopant_A": 4.2, "nearest_vacancy_A": 5.7}], "effective_polar_frequency_per_cm": 248, "ions'_part_of_the_permittivity_33": {"linear": 27.9, "between fields of ±1 MV/cm": 28.9}}}, "monoclinic (P2₁/c)": {"not_found": "It relaxed to a structure nearer to the tetragonal phase. It ended 0.32 Å rms from the pure tetragonal phase, with 2 atoms over 0.7 Å from its sites, and 22% of the way to the antipolar phase."}}, "r²SCAN+rVV10_structure_of_the_polar_phase": {"cell_A": [[10.523, 0.015, 0.016], [-0.012, 10.189, 0.016], [-0.012, 0.015, 10.289]], "fractional_positions": {"Gd": "0.9865 0.9970 0.0012; 0.7617 0.4833 0.7312; 0.5013 0.4908 0.4980; 0.5123 0.2535 0.2478", "Hf": "0.9837 0.9897 0.5069; 0.0186 0.7578 0.2497; 0.9920 0.4944 0.4936; 0.0172 0.2584 0.7514; 0.7355 0.7565 0.5020; 0.7608 0.2514 0.4843; 0.4961 0.7660 0.7447; 0.5109 0.7527 0.2423; 0.4822 0.4941 0.0060; 0.5082 0.2622 0.7671; 0.2602 0.9901 0.2482; 0.2327 0.7573 0.9987; 0.2296 0.7557 0.5027; 0.2316 0.2652 0.0059", "Zr": "0.0154 0.7556 0.7537; 0.9822 0.4933 0.9985; 0.0198 0.2608 0.2513; 0.7641 0.9901 0.7505; 0.7625 0.9909 0.2629; 0.7402 0.7696 0.0183; 0.7674 0.4917 0.2494; 0.7352 0.2605 0.9994; 0.4804 0.9926 0.9985; 0.4791 0.9781 0.4817; 0.2596 0.9967 0.7489; 0.2687 0.4924 0.7502; 0.2653 0.4918 0.2520; 0.2390 0.2599 0.5038", "O": "0.8564 0.8514 0.8765; 0.8812 0.8493 0.6273; 0.8654 0.8581 0.3828; 0.8759 0.8538 0.1396; 0.9224 0.5977 0.8246; 0.8262 0.5871 0.5447; 0.9367 0.5917 0.3125; 0.8142 0.5946 0.0663; 0.8714 0.3459 0.8739; 0.8975 0.3530 0.6148; 0.8784 0.3605 0.3694; 0.8850 0.3622 0.1234; 0.9271 0.0929 0.8108; 0.8184 0.0864 0.5798; 0.9191 0.1051 0.3441; 0.8096 0.1063 0.1015; 0.6121 0.8607 0.8736; 0.6239 0.9043 0.6197; 0.6117 0.8699 0.3738; 0.6309 0.9018 0.1286; 0.6088 0.6464 0.6316; 0.6749 0.6476 0.3351; 0.5729 0.6601 0.0721; 0.6091 0.3964 0.8737; 0.6338 0.3229 0.6180; 0.6431 0.3814 0.3705; 0.6360 0.3991 0.1170; 0.6744 0.1484 0.8239; 0.6565 0.1204 0.3766; 0.5655 0.1591 0.0531; 0.3578 0.8610 0.8716; 0.3775 0.8583 0.6191; 0.3619 0.8464 0.3741; 0.3834 0.8557 0.1220; 0.4405 0.5988 0.8331; 0.3283 0.6064 0.5866; 0.4312 0.5896 0.3094; 0.3185 0.5969 0.0725; 0.3658 0.3601 0.8795; 0.3857 0.3533 0.6358; 0.3620 0.3577 0.3792; 0.3741 0.3632 0.1212; 0.4305 0.0880 0.8198; 0.3442 0.1015 0.5736; 0.4241 0.0705 0.3173; 0.3168 0.0932 0.0736; 0.1184 0.8871 0.8679; 0.1333 0.8938 0.6215; 0.1112 0.8955 0.3748; 0.1391 0.8845 0.1281; 0.1809 0.6527 0.8267; 0.0710 0.6560 0.5769; 0.1796 0.6568 0.3305; 0.0647 0.6622 0.0711; 0.1163 0.3926 0.8756; 0.1395 0.3951 0.6249; 0.1202 0.3921 0.3753; 0.1316 0.4029 0.1258; 0.1800 0.1574 0.8314; 0.0787 0.1505 0.5811; 0.1807 0.1544 0.3278; 0.0753 0.1704 0.0843"}}, "notes_on_the_results": {"doubts": ["In every method the tetragonal cell has distorted with the cell's own period, and only 48 to 62% of the Hf and Zr that could have eight bonds keep them. That can halve its permittivity."]}, "run_times": ["one phase's search with PET-MAD, and its r²SCAN+rVV10 relaxations in our DFT code, 3 runs (94 atoms): 1,445 to 1,863 s each on 4 vCPUs (AMD EPYC).", "one phase's search with PET-MAD, and its r²SCAN+rVV10 relaxations in our DFT code, 3 runs (94 atoms): 2,095 to 2,806 s each on 8 vCPUs (AMD EPYC).", "one phase's r²SCAN+rVV10 relaxations in our DFT code as a clamped film, with starts and steps from PET-MAD, 3 runs (94 atoms): 328 to 1,612 s each on 8 vCPUs (AMD EPYC, Intel Xeon).", "r²SCAN+rVV10 relaxations and responses to fields and strains, for 2 phases, in our DFT code (94 atoms): 3,081 s on 16 vCPUs (Intel Xeon).", "the phases relaxed again in r²SCAN, in our DFT code, with steps from PET-MAD (94 atoms): 514 s on 8 vCPUs (Intel Xeon).", "r²SCAN relaxations and responses to fields and strains, for 2 phases, in our DFT code (94 atoms): 1,256 s on 16 vCPUs (AMD EPYC).", "the phases relaxed again in PBEsol, in our DFT code, with steps from PET-MAD (94 atoms): 372 s on 8 vCPUs (Intel Xeon).", "PBEsol relaxations and responses to fields and strains, for 2 phases, in our DFT code (94 atoms): 1,451 s on 16 vCPUs (Intel Xeon 6975P-C).", "the phases relaxed again in LDA, in our DFT code, with steps from PET-MAD (94 atoms): 299 s on 8 vCPUs (Intel Xeon).", "LDA relaxations and responses to fields and strains, for 2 phases, in our DFT code (94 atoms): 1,602 s on 16 vCPUs (Intel Xeon).", "HSE06 single points in our DFT code, with a search for lower electronic states (94 atoms): 24 s on one H100."]}